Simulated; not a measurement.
{"formula": "Y3P2Se", "space_group": "I4/mmm", "property": "orbital make-up of the electronic states", "method": {"name": "r²SCAN, with Löwdin's projections of the states", "program": "our DFT code", "known_error": "In our tests on 61 crystals, our DFT code and VASP agreed within 0.05 eV on a centre and 1 point on a share nine times in ten, but another choice of orbitals often changes a share by 10 to 60% of itself, and typically moves a centre by 0.1 eV, or by 0.3 for an early metal's d and 0.7 for a metal's p."}, "notes": ["Our DFT code projects the states on free atoms' orbitals, made orthogonal by Löwdin's method, and our own script averages over energy, so counts and shares are approximate.", "A shell's centre is the mean energy of the middle 80% of its filled states, over all its element's atoms, and its marks are the means around their 10% and 90% points. Its count includes its share of the bonds, so a formally empty shell has one too.", "Energies are from the Fermi level, and states are counted down to −17 eV. A shell may have gaps between its marks, so its centre is a mean and needn't be a level. Weight in a distant band can pull a mark far out, and the centre too.", "Densities of states are of both spins, and are converged to about 5%, except beside narrow peaks and in dips. Those at the Fermi level are averaged over about 0.1 eV, so beside a steep edge they take in its tail.", "The rest of the states lies in shells that aren't named, such as most elements' outer s, or in no orbital, as between the atoms. Most metals' empty p shells aren't projected on, so their neighbours' counts and shares take in part of that weight.", "The d shell of Y is wide enough to take in part of the neighbours' states, so its weight in the filled states and at the Fermi level can be too high.", "These states are calculated without spin–orbit coupling, which would split Se 4p."], "structure": {"cell": {"a": 4.033, "c": 17.097}, "sites": [["Y", "2a", 0, 0, 0], ["Y", "4e", 0, 0, 0.3281], ["P", "4e", 0, 0, 0.1643], ["Se", "2b", 0, 0, 0.5]], "relaxed_in": "r²SCAN", "starting_structure": "a calculated one from the Alexandria database"}, "values": {"filled_shells": {"Y 4d": {"electrons_per_atom": 2.0, "centre_eV": null, "lower_mark_eV": null, "upper_mark_eV": -0.9}, "P 3p": {"electrons_per_atom": 4.0, "centre_eV": -3.07, "lower_mark_eV": -4.3, "upper_mark_eV": -2.1}, "Se 4p": {"electrons_per_atom": 4.6, "centre_eV": -4.99, "lower_mark_eV": -5.9, "upper_mark_eV": -3.6}}, "states_at_the_fermi_level_per_eV_per_atom": 0.25, "mean_states_per_eV_per_atom_in_ranges_from_the_fermi_level": {"−1.5 to 0 eV": 0.12, "−0.3 to 0 eV": 0.22, "0 to 0.3 eV": 0.28, "0 to 1.5 eV": 0.42}, "shares_at_the_fermi_level_percent": {"Y 4d": 81, "P 3p": 9, "Se 4p": 4, "the rest": 6}, "states_at_the_fermi_level_per_eV_per_atom_of_its_element": {"Y 4d": 0.41, "P 3p": 0.071, "Se 4p": 0.059}}, "ground_state": {"method": "r²SCAN", "program": "our DFT code", "energy_above_hull_meV_per_atom": 23, "magnetic_order": "none"}, "notes_on_the_results": {"notes": ["Part of Y 4d lies far down, among the s bands, which pull its lower mark down to −9.7 eV, and can pull its centre too, which comes out at −3.81 eV, so neither is given as a value.", "Within 1.5 eV of the Fermi level the density of states, per eV and atom and averaged over about 0.1 eV, is highest (0.69) at the upper end of that range. Within 1.5 eV of the Fermi level it is lowest (0.038) at −1.30 eV.", "The remaining notes are on the crystal's structure and ground state.", "The crystal lies 23 meV per atom above another structure of this formula, one from OQMD in space group P-3m1."]}, "run_times": {"this_property": ["Our DFT code, r²SCAN single point with density of states (6 atoms, 9×9×9 k-mesh, 17×17×17 k-mesh for the density of states): 20 s on 16 vCPUs (Intel Xeon)."]}}